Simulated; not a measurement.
{"formula": "C14H10CuO4", "space_group": "P2_1/c", "property": "electric field gradients and quadrupole couplings", "method": {"name": "r²SCAN+rVV10", "program": "dft", "known_error": "In our tests on 74 crystals, none a known magnet or with a U, 83 quadrupole couplings lay typically 10% from the measured ones, but small ones can be far off, and in four salts with nearly degenerate d orbitals Fe's Mössbauer splittings were mostly 1.6 to 3 times too large."}, "notes": ["The gradients are for atoms at rest. Vzz is the tensor's principal value of largest size. A coupling is the size of eQVzz/h, for the isotope's tabulated quadrupole moment Q (Stone, IAEA, INDC(NDS)-0833, 2021). A site's number counts its element's sites in the structure's order.", "The gradients are those of the magnetic state, whose order, uneven filling of the orbitals or slight distortion can give a site a gradient or an asymmetry that the structure's symmetry forbids. Where it makes a site's atoms differ, the largest is given. An NQR line leaves out the hyperfine field of that order, which would split it.", "Our tests had no ²H. Where water or a CH₃, NH₃ or NH₄ group turns, a measured coupling is an average, and can be far smaller.", "The remaining notes are on the crystal's structure and ground state.", "r²SCAN binds monovalent Cu in oxides too weakly against divalent Cu and the metal, by about 0.1 eV for each Cu atom in our test against measurement. So it makes Cu₂O unstable against CuO and Cu, though the real one is stable.", "Without a U, the gap in r²SCAN+rVV10 of a compound with moments on an open d shell can be several times too narrow.", "r²SCAN+rVV10 can choose the wrong magnetic order, or give one to a crystal that really has none."], "caution": "Some of these results are doubtful; see the notes after them.", "structure": {"cell": {"a": 3.635, "b": 13.387, "c": 11.563, "beta": 91.68}, "sites": [["Cu", "2a", 0, 0, 0], ["H", "4e", 0.0052, 0.209, 0.6664], ["H", "4e", 0.2313, 0.1618, 0.8488], ["H", "4e", 0.2972, 0.5738, 0.0211], ["H", "4e", 0.4054, 0.0396, 0.6714], ["H", "4e", 0.4594, 0.7434, 0.0109], ["C", "4e", 0.1405, 0.1399, 0.1623], ["C", "4e", 0.1422, 0.2331, 0.2176], ["C", "4e", 0.2752, 0.2393, 0.8263], ["C", "4e", 0.3084, 0.0478, 0.2072], ["C", "4e", 0.4481, 0.6037, 0.0959], ["C", "4e", 0.4559, 0.2037, 0.411], ["C", "4e", 0.5101, 0.5358, 0.1851], ["O", "4e", 0.0215, 0.6316, 0.4381], ["O", "4e", 0.2814, 0.5282, 0.6384]], "relaxed_in": "r²SCAN+rVV10", "starting_structure": "a measured one from the Crystallography Open Database"}, "values": {"sites": {"Cu": {"Vzz_1e21_V_per_m2": -5.64, "asymmetry": 0.95, "Vzz_axis": "at 90° to its shortest bond (to O)", "isotope": "63Cu", "quadrupole_coupling_size_MHz": 30.0, "highest_NQR_line_MHz": 17.1}, "H1": {"Vzz_1e21_V_per_m2": 2.84, "asymmetry": 0.07, "isotope": "2H", "quadrupole_coupling_size_MHz": 0.196, "highest_NQR_line_MHz": 0.151}, "H2": {"Vzz_1e21_V_per_m2": 2.8, "asymmetry": 0.07, "isotope": "2H", "quadrupole_coupling_size_MHz": 0.193, "highest_NQR_line_MHz": 0.148}, "H3": {"Vzz_1e21_V_per_m2": 2.82, "asymmetry": 0.07, "isotope": "2H", "quadrupole_coupling_size_MHz": 0.195, "highest_NQR_line_MHz": 0.149}, "H4": {"Vzz_1e21_V_per_m2": 2.82, "asymmetry": 0.07, "isotope": "2H", "quadrupole_coupling_size_MHz": 0.195, "highest_NQR_line_MHz": 0.15}, "H5": {"Vzz_1e21_V_per_m2": 2.8, "asymmetry": 0.09, "isotope": "2H", "quadrupole_coupling_size_MHz": 0.194, "highest_NQR_line_MHz": 0.15}, "C1": {"Vzz_1e21_V_per_m2": 3.13, "asymmetry": 0.91}, "C2": {"Vzz_1e21_V_per_m2": 2.39, "asymmetry": 0.32}, "C3": {"Vzz_1e21_V_per_m2": 4.13, "asymmetry": 0.14}, "C4": {"Vzz_1e21_V_per_m2": 3.06, "asymmetry": 0.94}, "C5": {"Vzz_1e21_V_per_m2": 3.53, "asymmetry": 0.16}, "C6": {"Vzz_1e21_V_per_m2": 2.94, "asymmetry": 0.15}, "C7": {"Vzz_1e21_V_per_m2": 2.25, "asymmetry": 0.27}, "O1": {"Vzz_1e21_V_per_m2": 10.7, "asymmetry": 0.8, "isotope": "17O", "quadrupole_coupling_size_MHz": 6.64, "highest_NQR_line_MHz": 1.82}, "O2": {"Vzz_1e21_V_per_m2": 10.8, "asymmetry": 0.81, "isotope": "17O", "quadrupole_coupling_size_MHz": 6.7, "highest_NQR_line_MHz": 1.83}}}, "ground_state": {"method": "r²SCAN+rVV10", "program": "dft", "energy_above_hull_meV_per_atom": 277, "magnetic_order": "ferromagnetic", "kind_of_order_is_decided_in_this_method": false}, "notes_on_the_results": {"notes": ["By Löwdin's projections, Cu's d orbitals hold 9.27 electrons, and dxy + dx²−y² − (dxz + dyz)/2 − dz² is −0.58, with z along the axis of Vzz. These counts move charge from anions to cations, so they compare only between sites with like neighbours, and to about 0.03 electron. A positive imbalance makes Vzz more positive, but uneven p orbitals, which aren't counted, often outweigh it.", "Where the asymmetry is near 1, Vzz's sign and axis say little.", "The remaining notes are on the crystal's structure and ground state.", "Its volume ends 5% smaller than in the measured structure from which it began. The calculation leaves out thermal and zero-point expansion.", "The magnetic order is undecided, since the lowest states are too close to rank with confidence."]}, "run_times": {"this_property": ["r²SCAN+rVV10 single point with electric field gradients (58 atoms, 80 k-points, spin-polarised): 1.9 min on 16 vCPUs (AMD EPYC).", "r²SCAN+rVV10 single point (58 atoms, 80 k-points, spin-polarised): 1.8 min on 16 vCPUs (AMD EPYC).", "Together these used 58 vCPU-minutes."]}}